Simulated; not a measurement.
{"formula": "MgV2O6", "space_group": "Pbcn", "property": "dielectric response", "method": {"name": "r²SCAN perturbation theory, at 0 K", "program": "dft", "known_error": "In our tests against measurements, in r²SCAN, electronic permittivities over 5, in transition metals' compounds, were typically 16% too high (12 crystals), and static ones from 20 to 40 were 16% off (20, mostly measured at room temperature)."}, "notes": ["The indices and the reflectance, at normal incidence, hold well below the gap and above the vibrations, and the polarisability is by Clausius and Mossotti's relation. A single permittivity is a mean over directions, and the single index and the reflectance follow from the mean electronic permittivity. The principal indices are listed lowest first, and the birefringence is their spread.", "Tensors have x along a and y in the plane of a and b, and a Born tensor is that of the atom at its site's listed position, with a row for each direction of the field. An element's sites are numbered in the structure's order.", "The listed frequencies are harmonic, at Γ and transverse, with each degenerate set given once. Stability away from Γ wasn't calculated.", "The remaining notes are on the crystal's structure and ground state.", "A real form can lie above another if it is made at high pressure or temperature. DFT can also misrank two forms, as r²SCAN puts rutile above anatase, and hcp Co above bcc.", "In our tests on thirteen oxides of pentavalent V, the gap in r²SCAN was from 13% narrower than the measured one to 30% wider, and more often wider."], "caution": "Some of these results are doubtful; see the notes after them.", "structure": {"cell": {"a": 13.548, "b": 5.57, "c": 4.8}, "sites": [["Mg", "4c", 0, 0.1825, 0.25], ["V", "8d", 0.1624, 0.3154, 0.7452], ["O", "8d", 0.0837, 0.1219, 0.6022], ["O", "8d", 0.0986, 0.401, 0.0476], ["O", "8d", 0.2464, 0.3617, 0.4021]], "relaxed_in": "r²SCAN", "starting_structure": "a calculated one from the Materials Project"}, "values": {"static_permittivity": 22.3, "electronic_permittivity": 5.6, "ionic_permittivity": 16.7, "refractive_index": 2.37, "principal_refractive_indices": [2.266, 2.313, 2.512], "birefringence": 0.246, "reflectance_below_the_gap": 0.165, "electronic_polarisability_Å3_per_formula_unit": 13.1, "static_permittivity_tensor": [[16.7, 0, 0], [0, 21.4, 0], [0, 0, 28.8]], "electronic_permittivity_tensor": [[5.13, 0, 0], [0, 5.35, 0], [0, 0, 6.31]], "born_charges_e": [{"site": "Mg", "mean": 2.88, "tensor": [[3.87, 0, 0.1], [0, 2.36, 0], [-0.04, 0, 2.41]]}, {"site": "V", "mean": 5.21, "tensor": [[4.16, 0.03, 0.3], [-1.54, 5.05, 1.08], [0.17, -0.55, 6.41]]}, {"site": "O1", "mean": -2.01, "tensor": [[-2.42, -1.24, -0.85], [-1.03, -1.96, -0.74], [-0.8, -0.49, -1.65]]}, {"site": "O2", "mean": -2.36, "tensor": [[-1.65, -0.1, 0.58], [0.17, -2.14, -1.18], [0.85, -1.14, -3.28]]}, {"site": "O3", "mean": -2.28, "tensor": [[-2.02, 1.02, 1.04], [1.65, -2.13, -0.68], [1.42, -0.41, -2.69]]}], "infrared_active_frequencies_cm-1": [139, 149, 200, 203, 219, 221, 222, 235, 259, 264, 288, 290, 301, 312, 316, 320, 347, 351, 379, 393, 410, 417, 425, 456, 466, 471, 499, 504, 517, 604, 651, 668, 713, 786, 795, 855, 887, 934], "permittivity_that_each_adds": [0.24, 1.15, 0.88, 0.17, 0.97, 0.54, 0.31, 0.11, 4.21, 0.03, 0.99, 2.15, 0.0, 0.66, 0.0, 0.0, 0.05, 0.02, 0.35, 0.21, 0.11, 0.05, 0.13, 0.36, 0.01, 0.15, 0.03, 0.63, 0.0, 1.0, 0.22, 0.21, 0.14, 0.41, 0.02, 0.15, 0.02, 0.03], "other_optical_frequencies_cm-1": [75, 82, 95, 140, 153, 163, 164, 195, 197, 200, 225, 226, 234, 243, 248, 257, 263, 266, 269, 285, 295, 297, 307, 314, 315, 324, 324, 333, 334, 338, 350, 353, 358, 363, 369, 377, 394, 398, 401, 411, 422, 426, 433, 460, 465, 466, 477, 487, 495, 499, 519, 535, 606, 615, 617, 645, 719, 745, 753, 765, 797, 853, 871, 876, 878, 954, 957], "highest_polar_longitudinal_frequency_cm-1": 955}, "measured": ["Measured on MgV2O6 (C2/m): highest zone-centre phonon 925 cm⁻¹ (powder, Raman).", "Measured on MgV2O6 (monoclinic brannerite-type, C2/m): highest zone-centre phonon 922 cm⁻¹ (powder, 300 K, Raman)."], "ground_state": {"method": "r²SCAN", "program": "dft", "energy_above_hull_meV_per_atom": 21, "magnetic_order": "none"}, "notes_on_the_results": {"notes": ["The k-mesh may be coarse for the vibrations. It wasn't refined further, since a small error in their forces would change the static permittivity by under 4%.", "Of the 16.7 that the ions add to the mean permittivity, 4.21 comes from the vibration at 259 cm⁻¹ (kinetic energy 67% O, 17% Mg and 15% V) and 2.15 from that at 290 cm⁻¹ (52% O, 25% V and 23% Mg). The lowest vibration that adds 0.1 or more is at 139 cm⁻¹ (41% V, 38% O and 20% Mg), and adds 0.24. The polar vibrations' mean frequency, weighted by what each adds and taken over inverse squares, is 257 cm⁻¹.", "The lowest optical vibration's kinetic energy is 42% O, 41% V and 17% Mg, and the highest one's 76% O and 24% V.", "The structure's symmetry forbids piezoelectricity.", "The remaining notes are on the crystal's structure and ground state.", "The crystal lies 21 meV per atom above another structure of this formula, one built by analogy with a form of NiV₂O₆, in space group C2/c."]}, "run_times": {"this_property": ["r²SCAN DFPT Γ-point phonons, permittivity and Born charges with their ground state (36 atoms, 40 k-points, further k-points of its own for the field's response): 2.1 min on 16 vCPUs (AMD EPYC)."]}}